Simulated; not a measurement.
{"formula": "Al4CO4", "space_group": "Cmc2_1", "property": "lattice thermal conductivity", "of": {"temperature_K": 300}, "method": {"name": "the phonons' Boltzmann equation with three-phonon, four-phonon and isotope scattering, and wave-like tunnelling between branches, on forces from r²SCAN", "program": "The DFT code, phono3py 4.13 and FourPhonon 1.3, with our own scripts for the force constants", "known_error": "In our test of r²SCAN near 300 K on 44 crystals that are bonded in three dimensions, it lay typically 13% above single crystals' measured values and 50% above polycrystals', and one in ten was off by a factor of 2."}, "notes": ["The crystal is taken as perfectly ordered, and any mixing of its elements on one kind of site, as in a solid solution, would usually lower the conductivity, and greatly if their masses differ widely.", "The conductivity is a mean over directions, for the perfect lattice as it is at 0 K, whether or not that survives to this temperature.", "The force constants were fitted to the forces in 78 randomly displaced supercells, with Born charges found by perturbation theory with r²SCAN.", "The strongest bonds set the cubic forces' share, which says little of a loosely held atom.", "The carriers' medians are weighted by the heat that each mode carries, and that of the free path needn't be the product of the other two. These medians follow whichever modes still carry the heat, so more scattering can raise them.", "Branches are counted from the lowest at each wavevector.", "The phonons' mesh has 350 wavevectors, and a listed mode's share of the heat is that of all its equivalent wavevectors together. The modes nearest Γ also stand for the longer waves that the mesh misses, so their shares, and those of the lowest frequencies, depend on the mesh.", "Tunnelling between branches is in the conductivity, and is left out of the shares of the heat and of the medians. Tunnelling isn't calculated again for any figure in grains, with one isotope or without four-phonon scattering.", "The grains' walls are taken to scatter every phonon.", "Wavevectors q are in the reciprocal axes of the conventional cell.", "The remaining notes are on the crystal's structure and ground state.", "The gap in r²SCAN is typically 20 to 30% too narrow, by our tests."], "values": {"conductivity_W_per_m_K": 48, "conductivity_by_axis_W_per_m_K": {"a": 60, "b": 37, "c": 46}, "isotopically_pure_conductivity_W_per_m_K": 48, "conductivity_in_100_nm_grains_W_per_m_K": 18, "lattice_thermal_diffusivity_mm2_per_s": 23, "isochoric_heat_capacity_MJ_per_m3_K": 2.12, "heat_carriers": {"median_free_path_nm": 200, "median_speed_km_per_s": 4.6, "median_lifetime_ps": 41, "percent_of_heat_capacity_that_carries_half_the_heat": 0.99}, "frequency_below_which_heat_is_carried_cm-1": {"50%": 101, "90%": 243}, "percent_of_heat_by_frequency_cm-1": {"0 to 50": 12, "50 to 100": 36, "100 to 150": 28, "150 to 200": 10, "200 to 250": 4, "250 to 300": 4, "300 to 350": 2, "over 350": 3}, "percent_of_heat_by_branch": {"1": 27, "2": 26, "3": 23, "4": 6, "5": 4, "6": 1, "7 to 54": 13}, "modes_that_carry_the_most_heat": [{"branch": 3, "at": "q = (1/7, 0, 0)", "equivalent_wavevectors": 2, "frequency_cm-1": 86, "speed_km_per_s": 10, "lifetime_ps": 75, "percent_of_heat": 3.4}, {"branch": 3, "at": "q = (1/7, 0, 1/5)", "equivalent_wavevectors": 4, "frequency_cm-1": 108, "speed_km_per_s": 9.5, "lifetime_ps": 46, "percent_of_heat": 2.9}, {"branch": 3, "at": "q = (1/7, 1/5, 0)", "equivalent_wavevectors": 4, "frequency_cm-1": 105, "speed_km_per_s": 9.0, "lifetime_ps": 48, "percent_of_heat": 2.8}, {"branch": 3, "at": "q = (0, 0, 1/5)", "equivalent_wavevectors": 2, "frequency_cm-1": 64, "speed_km_per_s": 8.5, "lifetime_ps": 96, "percent_of_heat": 2.6}, {"branch": 3, "at": "q = (1/7, 1/5, 1/5)", "equivalent_wavevectors": 8, "frequency_cm-1": 122, "speed_km_per_s": 8.0, "lifetime_ps": 32, "percent_of_heat": 2.5}, {"branch": 3, "at": "q = (0, 1/5, 0)", "equivalent_wavevectors": 2, "frequency_cm-1": 63, "speed_km_per_s": 7.9, "lifetime_ps": 92, "percent_of_heat": 2.4}, {"branch": 1, "at": "q = (0, 0, 1/5)", "equivalent_wavevectors": 2, "frequency_cm-1": 39, "speed_km_per_s": 5.3, "lifetime_ps": 220, "percent_of_heat": 2.3}, {"branch": 2, "at": "q = (1/7, 1/5, 1/5)", "equivalent_wavevectors": 8, "frequency_cm-1": 73, "speed_km_per_s": 5.1, "lifetime_ps": 70, "percent_of_heat": 2.3}], "heat_capacity_weighted_anharmonic_linewidth_percent_of_frequency": 0.39, "cubic_forces_at_classical_thermal_displacements_percent_of_harmonic": 14, "four_phonon_percent_of_heat_carrying_phonons_scattering": 3, "tunnelling_percent_of_conductivity": 1}, "structure": {"cell": {"a": 5.737, "b": 8.538, "c": 9.095}, "sites": [["Al", "4a", 0, 0.0619, 0], ["Al", "4a", 0, 0.3986, 0.0804], ["Al", "8b", 0.2288, 0.3359, 0.7904], ["C", "4a", 0, 0.1952, 0.1747], ["O", "4a", 0, 0.1952, 0.8448], ["O", "4a", 0, 0.4419, 0.7008], ["O", "8b", 0.2449, 0.0652, 0.4661]], "relaxed_in": "r²SCAN", "starting_structure": "a measured one from the Crystallography Open Database"}, "ground_state": {"method": "r²SCAN", "program": "dft", "energy_above_hull_meV_per_atom": 0, "magnetic_order": "none"}, "notes_on_the_results": {"notes": ["The conductivity would be 3% higher without four-phonon scattering, and 1% lower in the relaxation-time approximation.", "Our own correction for the longest sound waves, which phono3py's mesh samples poorly, gives 16% of the conductivity.", "A separate calculation of its harmonic spectrum, by frozen waves, found no imaginary mode at its own wavevectors."]}, "run_times": {"this_property": ["Drawing of randomly displaced supercells: 2 s on 4 vCPUs (Intel Xeon).", "r²SCAN single point, 72 runs: from 5 s (54 atoms, 2×2×2 k-mesh) to 18 s (72 atoms, 6 k-points) on 16 vCPUs, summing to 11 min.", "r²SCAN single point, 10 runs (54 atoms, 6 k-points): 25 to 45 s each on 4 vCPUs, summing to 4.8 min.", "r²SCAN DFPT permittivity and Born charges with their ground state (18 atoms, 48 k-points, 192-point k-mesh for the field's response in a reduced basis): 41 s on 16 vCPUs (AMD EPYC).", "phono3py and FourPhonon, phonon Boltzmann transport with three-phonon scattering and randomly sampled four-phonon processes, after a fit of force constants to given forces (18 atoms, 350 three-phonon q-points): 6.3 min on 16 vCPUs (AMD EPYC).", "Together these used 5.2 vCPU-hours."]}}